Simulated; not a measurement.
{"formula": "SrCr2O4", "space_group": "Pmmn", "property": "vacancy", "of": {"defect": "Cr vacancy", "site": ["Cr", "4e", 0.25, 0.0068, 0.5036], "charge": 0}, "method": {"name": "r²SCAN+U (U = 1 eV on Cr) supercell, relaxed in a fixed cell", "program": "dft", "known_error": ""}, "notes": ["It is in an antiferromagnetic supercell of 112 atoms that repeats every 11.8 Å.", "With a U, the energy of elemental Cr has a shift that is fitted to measured formation enthalpies.", "In the compound the chemical potential of Cr is at most its element's, and wherever it is lower, the vacancy costs less by as much.", "Only the neutral defect was calculated, though in a crystal with a gap a charged one may cost less.", "An element's sites are numbered in the order in which the structure lists them.", "The remaining notes are on the crystal's structure and ground state.", "In our tests on oxides, the gap in r²SCAN with a U missed measured ones by 0.5 eV on average, and was about as often too wide as too narrow.", "r²SCAN+U can choose the wrong magnetic order, or give one to a crystal that really has none."], "caution": "The crystal's structure or ground state is in some doubt; see the notes after the results.", "structure": {"origin_choice": 2, "cell": {"a": 5.88, "b": 11.648, "c": 5.133}, "sites": [["Sr", "2a", 0.25, 0.25, 0.1387], ["Sr", "2b", 0.25, 0.75, 0.4557], ["Cr", "4c", 0, 0, 0], ["Cr", "4e", 0.25, 0.0068, 0.5036], ["O", "4e", 0.25, 0.0915, 0.8346], ["O", "4e", 0.25, 0.5849, 0.1731], ["O", "8g", 0.003, 0.594, 0.6662]], "relaxed_in": "r²SCAN+U (U = 1 eV on Cr)", "starting_structure": "a measured one from the Crystallography Open Database"}, "values": {"formation_energy_with_its_atom_put_in_its_element_eV": 5.99, "element_as": "Cr's fitted energy", "change_of_net_moment_muB": 4.0}, "ground_state": {"method": "r²SCAN+U", "program": "dft", "energy_above_hull_meV_per_atom": 0, "magnetic_order": "antiferromagnetic"}, "notes_on_the_results": {"notes": ["Of the sites that DFT relaxed, the cheapest is Cr2.", "Relaxing moves the nearest atoms: 6 O by 0.11 to 0.35 Å outwards.", "The crystal's gap in r²SCAN+U is 3.20 eV, and the vacancy leaves 3.0 empty states in it, about 0.9 eV above the valence band (from 0.6 to 1.0 eV in this cell), and 6.0 empty states in it, about 2.7 eV above the valence band (from 2.4 to 2.9 eV in this cell). Further empty levels lie down to about 0.2 eV under the conduction band.", "If Cr's charge in the crystal is +3, as was assumed, its vacancy leaves three holes. A U can hold them on single atoms, so relaxations were started with them on chosen atoms, and with none chosen. In the lowest, they go mainly to 1 Cr at 2.9 Å and 2 Cr at 3.0 Å from the empty site. The moment within those atoms' spheres is 1.6 to 1.8 μB, against 2.4 in the crystal. Every start ended in that state. No start put a lone hole on a single anion. Other placements may be lower.", "A learned potential (PET-OMat) gave DFT its first guesses, and found no other low minimum by pushing the atoms around this vacancy. Four further starting structures for DFT, on one of the sites, had a new bond between two of the vacancy's anions, or one anion moved into the empty site. One of the second kind gave the lowest form. Such a starting structure might lower another site too. Also relaxed: Cr2 from a starting structure with an anion in the empty site, 0.03 eV higher (its largest move is O's 0.38 Å); Cr2 from its first guess, 0.09 eV higher (its largest move is O's 0.39 Å); Cr1, 0.32 eV higher (its largest move is O's 0.33 Å); Cr2 from a starting structure with bonded anions, 2.82 eV higher; Cr2 from a starting structure with bonded anions, 2.89 eV higher.", "The remaining notes are on the crystal's structure and ground state.", "In its magnetic order, a distortion shifts atoms by up to 0.04 Å, which is averaged out in the structure that is given."]}, "run_times": {"this_property": ["The learned potential PET-OMat, relaxations of a supercell with a vacancy (111 atoms, 2 defect positions): 2.5 min on 16 vCPUs (AMD EPYC).", "r²SCAN+U relaxation in a fixed cell, 19 runs (4 k-points, spin-polarised): from 83 s (111 atoms, 6 steps) to 12 min (111 atoms, 20 steps) on 16 vCPUs, summing to 92 min.", "r²SCAN+U single point (28 atoms, 16 k-points, spin-polarised): 55 s on 4 vCPUs (Intel Xeon).", "r²SCAN+U single point, 4 runs (spin-polarised): from 70 s (28 atoms, 108 k-points) to 10 min (111 atoms, 3×3×3 k-mesh) on 16 vCPUs, summing to 24 min.", "Together these used 32 vCPU-hours.", "Its runs, timed or not, include those on the perfect crystal, but not any shared ones behind its element's energy."]}}